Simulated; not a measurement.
{"material": "amorphous In₂O₃", "defect": "La in place of In", "method": "These results are calculated by density functional theory, in the hybrid HSE06 unless a key names another functional. The film is modelled by 6 periodic cells, with no surface, which were chosen from 8 for a low energy and a wide gap. First the learned potential PET-MAD-S 1.6 quenched them from the melt at about 60 K/ps, with springs to keep hot anions from pairing. r²SCAN then aged each by keeping whichever of over 100 local disturbances lowered it, and r²SCAN+rVV10 relaxed it to zero stress. Plain r²SCAN then relaxed its atoms once more. Each site is a random In atom of a cell. The film only relaxes about the defect, and isn't melted or annealed with it, so an impurity that was there during growth may be bonded otherwise. Our plane-wave PAW DFT code relaxed each charge at fixed volume and spin, first in r²SCAN (500 eV) from distorted starts and from the neighbouring charges' structures, and then in HSE06 (450 eV) from the best of those, at the k-point (¼, ¼, ¼), with Γ too for the band edges. Spin–orbit coupling and zero-point motion are left out. Charged cells have Kumagai and Oba's correction, and vertical levels that of Gake et al., both in our own code, with the film's dielectric constants from perturbation theory in r²SCAN, at Γ in one to three of its cells.", "known_error": "In our tests, mostly on vacancies, H and main-group guests in oxides and nitrides, a site's thermodynamic level in HSE06 moved by 0.05 eV in VASP at the same structures (root mean square), by 0.2 in a cell four times as large, and by 0.2 with 60% more starts, which moved a mean of six sites by 0.1. Most hardly moved, and a few by 1 eV or more. Those starts moved HSE06's vertical levels by 0.4 eV, and formation energies in both HSE06 and r²SCAN by 0.2, apart from two sites in Si₃N₄. Where we compared them, HSE06's gaps of such cells lay from about 1.5 eV under measured ones (SiO₂ and AlN) to about 1 over (Nb₂O₅), so whether a level near an edge is in a real film's gap isn't settled.", "check_against_measurements": "In HSE06, eleven vertical levels in amorphous oxides were 0.9 eV from measured absorption, photoemission and detrapping energies (root mean square), which misses our bar of 0.6, though an absorption also has the attraction that these leave out. The error in a change was 1.2 eV, against 2.1 for predicting none. HSE06's thermodynamic levels in two silicate glasses failed against redox potentials in melts: under 80% of pairs were in order, and changes were worse than predicting none. A melt compensates each charge and these cells don't, and the errors follow the defect's charge, by about 1 eV for each unit.", "definitions": "A level is the Fermi level at which two relaxed charges are equal in energy, whatever barrier lies between them. A vertical level keeps the atoms of its first charge, and has no attraction between electron and hole. Each method's edges are its own highest filled and lowest empty levels of the same cell with nothing added. They can be tail states, and they and the film's own traps can lie on the miscoordinated atoms that a fast quench leaves. U is the level at which a charge gains an electron less that at which it loses one. It is given only at sites where every carrier is on or beside the defect, and the spin on the La changes in both steps with no bond between anions made or broken, so its mean needn't be the difference of the mean levels. A carrier counts as spread if under about half of it lies in a sphere of 15 atoms' volume. So small a cell can't hold a shallow, hydrogen-like state. A state with no unpaired electron is spin-restricted. Each method has its own state of each charge, which is the lowest that it found, except that one with a spread carrier has to be 0.7 eV lower to count, and one with a carrier trapped elsewhere 0.5 eV. Charges that weren't tried can be lower, as the film itself can trap further carriers. A bond is any contact within 0.45 Å of the covalent radii's sum that no third atom bridges at over 80°. Formation energies have the Fermi level at the method's own valence edge, and exchange atoms with double hcp La and tetragonal In. They leave out what the glass itself gained, where undoing the defect shows a gain. If the La held all the change, its formal valence would be the charge plus 3. An atom's spin or share is that in its Voronoi cell.", "charges_tried": ["+1", "0", "−1"], "site": "2 of 6", "place_angstrom": [10.09, 4.4, 3.82], "bonds_of_the_In_that_was_there_in_r2scan": "O at 2.09, O at 2.10, O at 2.11, O at 2.14, O at 2.14 Å", "the_host_cells_atoms_by_number_of_bonds_in_r2scan": {"In": {"5": 19, "6": 22, "7": 1}, "O": {"3": 18, "4": 45}}, "structure_before_relaxing_made_from_the_r2scan_host": {"lattice_angstrom": [[11.011, 0.068, -0.165], [0.068, 11.144, -0.133], [-0.165, -0.133, 11.095]], "positions_angstrom": {"In1": [7.03, -0.02, 6.07], "In2": [4.35, 1.04, 2.38], "In3": [1.5, 3.74, 6.11], "In4": [4.07, 0.59, 5.66], "In5": [9.76, 1.9, 5.85], "In6": [2.06, 3.99, 1.46], "In7": [8.96, 6.76, 9.19], "In8": [4.43, 3.68, 4.16], "In9": [1.28, 1.37, 3.25], "In10": [10.32, 9.56, 10.02], "In11": [4.22, 0.92, 9.65], "In12": [7.34, 2.62, 3.41], "In13": [8.69, 1.76, 9.04], "In14": [-0.02, 4.13, 9.11], "In15": [7.25, 8.34, 1.1], "In16": [4.7, 8.83, 3.57], "In17": [3.18, 4.11, 9.5], "In18": [7.63, 0.73, 0.72], "In19": [4.25, 5.98, 6.35], "In20": [1.49, 9.85, 4.96], "In21": [9.9, 9.94, 6.85], "In22": [6.92, 6.03, 3.45], "In23": [5.56, 6.45, 9.33], "In24": [1.92, 6.56, 4.07], "In25": [0.68, 6.75, 7.15], "In26": [6.13, 3.58, 0.26], "In27": [6.62, 7.95, 6.31], "In28": [1.81, 6.92, 10.54], "In29": [9.26, 10.92, 3.19], "In30": [5.74, 3.12, 7.5], "In31": [9.79, 3.22, 0.81], "In32": [9.64, 7.81, 4.27], "In33": [10.13, 6.5, 1.19], "In34": [7.06, 9.64, 9.37], "In35": [8.12, 4.97, 6.66], "In36": [1.24, 9.05, 1.87], "In37": [1.43, 0.95, 7.62], "In38": [1.14, 0.89, 10.77], "In39": [4.53, 5.98, 1.22], "In40": [3.15, 8.77, 7.74], "In41": [4.33, 9.76, 0.11], "O42": [5.11, 10.19, 2.05], "O43": [9.52, 5.24, 10.54], "O44": [8.65, 11.01, 9.92], "O45": [2.85, 0.16, 3.95], "O46": [2.54, 7.28, 6.13], "O47": [4.61, 4.86, 8.09], "O48": [2.59, 8.57, 3.64], "O49": [8.52, 7.2, 2.42], "O50": [8.08, 10.14, 1.71], "O51": [0.18, 7.49, 3.02], "O52": [2.35, 1.99, 9.32], "O53": [7.79, 3.33, 7.94], "O54": [5.53, 1.05, 7.16], "O55": [5.88, -0.08, 10.57], "O56": [8.72, 9.61, 4.87], "O57": [3.71, 6.19, 10.29], "O58": [3.35, 0.65, 0.51], "O59": [6.16, 1.99, 1.69], "O60": [5.39, 7.1, 4.83], "O61": [9.91, 8.45, 8.28], "O62": [7.83, 2.53, 10.87], "O63": [9.98, 5.62, 7.68], "O64": [8.27, 4.38, 2.69], "O65": [6.4, 5.63, 0.02], "O66": [8.12, 6.62, 5.2], "O67": [0.27, 2.66, 4.56], "O68": [1.69, 4.87, 7.91], "O69": [3.0, 2.7, 2.93], "O70": [0.55, 10.55, 0.57], "O71": [0.06, 2.7, 7.42], "O72": [5.48, 9.96, 5.2], "O73": [7.41, 9.51, 7.35], "O74": [1.59, 7.82, 8.71], "O75": [5.72, 7.46, 2.23], "O76": [2.99, 4.85, 5.04], "O77": [5.36, 1.8, 4.26], "O78": [8.74, 3.63, 5.21], "O79": [0.32, 10.54, 3.27], "O80": [2.81, 2.13, 6.41], "O81": [2.68, 5.85, 2.25], "O82": [4.92, 7.66, 7.63], "O83": [0.08, 0.13, 6.09], "O84": [0.31, 5.56, 5.18], "O85": [8.73, 0.65, 7.25], "O86": [5.87, 4.4, 5.75], "O87": [5.76, 8.32, 10.48], "O88": [10.94, 4.69, 1.92], "O89": [8.12, 1.07, 4.62], "O90": [10.43, 2.46, 10.0], "O91": [9.04, 1.66, 2.17], "O92": [0.21, 7.83, 0.25], "O93": [3.97, 3.93, 0.47], "O94": [3.68, 10.12, 9.2], "O95": [0.08, 8.41, 5.86], "O96": [0.82, 2.22, 1.38], "O97": [8.41, 8.28, 10.51], "O98": [1.36, 4.76, 10.62], "O99": [7.26, 6.47, 7.96], "O100": [0.39, 10.95, 8.88], "O101": [2.91, 8.42, 0.78], "O102": [5.14, 2.74, 9.5], "O103": [5.55, 4.65, 2.72], "O104": [2.72, 10.44, 6.56], "La105": [10.09, 4.4, 3.82]}}, "gap_in_hse06_ev": 2.09, "gap_in_r2scan_ev": 1.08, "levels": [{"charges": "+1/0", "above_valence_edge_in_hse06_ev": 0.7, "below_conduction_edge_in_hse06_ev": 1.4, "above_valence_edge_in_r2scan_ev": 0.09, "notes_on_hse06": ["Here the spin changes on the atoms beside the La, and hardly on the La itself."]}, {"charges": "0/−1", "above_valence_edge_in_hse06_ev": null, "below_conduction_edge_in_hse06_ev": null, "notes_on_hse06": ["Here there is no value, as a carrier is spread over the cell at charge −1."]}], "vertical_levels": [{"from_charge": "+1", "to_charge": "0", "above_valence_edge_in_hse06_ev": 2.18, "below_conduction_edge_in_hse06_ev": -0.09, "notes_on_hse06": ["Here it lies within the conduction band."]}], "states_in_hse06": [{"charge": "+1", "unpaired_electrons": 1, "carriers": "on or beside the defect", "lowest_of_the_charges_tried_at_fermi_levels": "below 0.70 eV", "formation_energy_in_r2scan_ev": -3.54, "correction_included_in_hse06_ev": 0.2, "bonds_of_the_added_La": "O at 2.27, O at 2.27, O at 2.29, O at 2.39, O at 2.56, O at 2.60 Å", "atoms_with_most_spin": [{"atom": "O64", "spin": 0.55, "from_the_added_atom_angstrom": 2.6, "bonds": "In at 2.11, In at 2.21, La at 2.56 Å"}, {"atom": "O103", "spin": 0.43, "from_the_added_atom_angstrom": 4.6, "bonds": "In at 2.09, In at 2.10, In at 2.29 Å"}], "unpaired_electrons_tried_in_either_method": [1], "starts": {"HSE06": 4, "r²SCAN": 16}, "largest_force_ev_per_angstrom": 0.034, "relaxed_positions_of_atoms_that_moved_over_0.15_angstrom": {"In7": [8.96, 6.87, 8.95], "In12": [7.28, 2.44, 3.5], "In21": [9.84, 9.92, 6.71], "In22": [6.84, 6.16, 3.48], "In27": [6.43, 8.12, 6.38], "In31": [9.9, 2.95, 0.75], "In33": [10.11, 6.49, 0.95], "O43": [9.56, 5.39, 10.24], "O49": [8.55, 7.09, 2.3], "O51": [0.2, 7.34, 2.97], "O61": [9.9, 8.59, 8.24], "O63": [9.96, 5.65, 7.5], "O64": [7.68, 4.31, 2.6], "O66": [8.37, 6.34, 4.95], "O78": [8.53, 3.44, 5.15], "O84": [0.5, 5.55, 5.24], "O88": [10.75, 4.61, 1.66], "O89": [8.12, 0.9, 4.63], "O99": [7.22, 6.54, 7.81], "La105": [9.93, 4.62, 3.78]}}, {"charge": "0", "unpaired_electrons": 0, "lowest_of_the_charges_tried_at_fermi_levels": "above 0.70 eV", "formation_energy_in_r2scan_ev": -3.44, "bonds_of_the_added_La": "O at 2.30, O at 2.30, O at 2.31, O at 2.36, O at 2.39, O at 2.65 Å", "unpaired_electrons_tried_in_either_method": [0], "starts": {"HSE06": 2, "r²SCAN": 8}, "largest_force_ev_per_angstrom": 0.016, "relaxed_positions_of_atoms_that_moved_over_0.15_angstrom": {"In7": [8.97, 6.85, 8.97], "In27": [6.49, 8.08, 6.34], "In31": [9.81, 3.04, 0.8], "In33": [10.13, 6.47, 0.98], "O43": [9.54, 5.37, 10.28], "O49": [8.56, 7.1, 2.28], "O63": [9.97, 5.64, 7.52], "O64": [8.02, 4.25, 2.55], "O66": [8.35, 6.34, 4.93], "O78": [8.56, 3.45, 5.19], "O84": [0.54, 5.58, 5.29], "O88": [10.85, 4.63, 1.66], "O99": [7.23, 6.52, 7.82], "O103": [5.4, 4.75, 2.73], "La105": [9.99, 4.61, 3.79]}}, {"charge": "−1", "unpaired_electrons": 1, "carriers": "some spread over the cell", "bonds_of_the_added_La": "O at 2.30, O at 2.30, O at 2.31, O at 2.35, O at 2.39, O at 2.65 Å", "atoms_with_most_spin": [{"atom": "In29", "spin": 0.03, "from_the_added_atom_angstrom": 5.0, "bonds": "O at 2.04, O at 2.09, O at 2.10, O at 2.19, O at 2.23 Å"}], "unpaired_electrons_tried_in_either_method": [1], "starts": {"HSE06": 2, "r²SCAN": 8}, "largest_force_ev_per_angstrom": 0.036, "relaxed_positions_of_atoms_that_moved_over_0.15_angstrom": {"In7": [8.97, 6.84, 8.98], "In31": [9.81, 3.04, 0.8], "In33": [10.13, 6.47, 0.99], "O43": [9.53, 5.36, 10.29], "O49": [8.55, 7.1, 2.29], "O63": [9.97, 5.64, 7.53], "O64": [8.03, 4.26, 2.56], "O66": [8.34, 6.35, 4.95], "O78": [8.57, 3.45, 5.2], "O84": [0.54, 5.58, 5.31], "O88": [10.85, 4.63, 1.67], "O103": [5.4, 4.75, 2.72], "La105": [9.99, 4.62, 3.8]}}]}